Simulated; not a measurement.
{"formula": "Co6CuP4", "space_group": "P-6m2", "property": "magnetocrystalline anisotropy and orbital moments", "method": {"name": "r²SCAN with spin–orbit coupling, in the projected form, by second variation, summed by tetrahedra, without the spins' canting", "program": "dft", "known_error": "On 20 ferromagnetic metals in our tests, given their measured structures and orders, it had the measured easy direction for 16 and the anisotropy constant within a factor of two for 10, but another order can reverse its sign. r²SCAN has no unique form for spins that can tilt. On 60 random magnets with small cells, in the DFT code but with smearing, older PAW data and coarser k-meshes, the spin–orbit part in its multicollinear form, which we trust less, differed from the projected form's by a median of 21%, and had the other sign for 6."}, "notes": ["The anisotropy is for 0 K, and includes the dipolar energy. We haven't tested the orbital moments against measurements.", "The remaining notes are on the crystal's structure and ground state.", "r²SCAN puts the magnetic metals Cr, Fe and Co too low in energy beside many of their compounds, so one that has been made can seem unstable, most of all where that element is among its competing phases.", "r²SCAN can give a metal moments that are too large, or that the real one lacks, and can choose the wrong order."], "structure": {"cell": {"a": 6.521, "c": 3.248}, "sites": [["Co", "3j", 0.536, 0.464, 0], ["Co", "3k", 0.1961, 0.8039, 0.5], ["Cu", "1a", 0, 0, 0], ["P", "1c", "1/3", "2/3", 0], ["P", "3k", 0.8175, 0.1825, 0.5]], "relaxed_in": "r²SCAN", "starting_structure": "a calculated one, made by putting other elements into a structure from the Materials Project or the Crystallography Open Database and relaxing it with the learned potential PET-OMat"}, "values": {"anisotropy_constant_MJ_per_m3": -0.024, "anisotropy_energy_meV_per_magnetic_atom": -0.006, "easy_plane_at_right_angles_to": "c", "direction_is_clear_of_the_k_point_error": true, "orbital_moments_μB": {"spins along c": {"Co1": 0.022}, "spins along a": {"Co1": 0.008}}}, "ground_state": {"method": "r²SCAN", "program": "dft", "energy_above_hull_meV_per_atom": 19, "magnetic_order": "antiferromagnetic"}, "notes_on_the_results": {"notes": ["In the calculated order, spins are parallel out to 2.56 Å, and opposed in all of the Co1–Co1 pairs at 3.25 Å and in 2/3 at 3.97 Å. An element's sites are numbered as they come in the structure. The real crystal's pattern can be another.", "Spin–orbit coupling is added to the collinear state by second variation. In r²SCAN the spin moments within atomic spheres are Co1 ±0.58 and ±0.48 μB.", "The spins lie in the plane at right angles to c. Along c they cost 0.0060 meV per magnetic atom more, so K = −0.0239 MJ/m³, to within about 0.0024 from the k-points and how they are summed. The order has less symmetry than the crystal, and this is for the domain whose spins are reversed by the shortest step along [110] and kept by that along a.", "In meV per magnetic atom, the energy along a less that along c is made of −0.0040 from spin–orbit coupling in second variation with smearing, +0.0003 from removing the smearing and −0.0022 from the dipolar fields between the atoms (without a sample's shape). Half the change in each element's spin–orbit energy is Co −0.0053, Cu −0.0001, P +0.0011. That splits what two elements cause together equally between them, and would add up to the first part if second order were exact.", "Orbital moments are means over a site's atoms, projected on orthogonalised (Löwdin) atomic orbitals, in second variation, and positive where parallel to the atom's spin.", "The dipolar part is summed over the spin density of the run without spin–orbit coupling. It leaves out each atom's field on itself, taking an atom to be all the points that lie nearest to it.", "In its projected form, r²SCAN sees the spin density only along the direction that is being tested, so a tilt of the spins away from that direction has no exchange field. Symmetry lets the spins cant when they lie along some of these directions. The projected form leaves out the energy of that canting, which can exceed the whole anisotropy, and reverse its sign.", "The finest k-mesh has 1,728 points. The directions' energies are summed on it by tetrahedra, which have no smearing but converge more slowly with the k-mesh. The density, the spin and orbital moments and the elements' shares have a Gaussian smearing of 0.1 eV. The PAW data and the cutoff, of 561 eV, are the defaults of the DFT code."]}, "run_times": {"this_property": ["r²SCAN single point (22 atoms, 6×6×6 k-mesh, spin-polarised): 65 s on 8 vCPUs (Intel Xeon).", "NumPy and SciPy, dipolar sum over the spin density: 9 s on 8 vCPUs (Intel Xeon).", "r²SCAN single point with force-theorem magnetic anisotropy, continued from the converged state (22 atoms, 6×6×6 k-mesh, 12×12×12 k-mesh for the non-self-consistent bands, spin-polarised): 11 min on 8 vCPUs (Intel Xeon).", "Together these used 97 vCPU-minutes."]}}